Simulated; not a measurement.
{"formula": "InSb2Te4", "space_group": "Cmcm", "property": "Bader charges", "method": {"name": "r²SCAN+rVV10, with Bader's analysis of the density", "program": "our DFT code", "known_error": "In our tests on over 100 crystals, our DFT code's and VASP's mean charges of an element differed by 0.01 e in the median, and by about 0.3 e at most, in perchlorates, where our DFT code's match a calculation with all the electrons."}, "notes": ["Sites are numbered by element in the order of the structure's list, and are given only where an element's atoms differ by 0.05 e or more.", "A Bader charge is not an oxidation state: in a salt it's usually smaller, and in an alloy it also counts how the atoms share the space.", "Our own script averages the atoms' charges, and gives any maximum of the density on a bond between two like atoms of a non-metal or metalloid to those atoms.", "Electrons between the atoms, as in an electride, count as an atom's unless the density has a maximum there.", "The values leave out spin–orbit coupling."], "caution": "The crystal's structure or ground state is in some doubt; see the notes after the results.", "structure": {"cell": {"a": 4.233, "b": 14.183, "c": 14.919}, "sites": [["In", "4c", 0, 0.0981, 0.25], ["Sb", "8f", 0, 0.3604, 0.062], ["Te", "4a", 0, 0, 0], ["Te", "4c", 0, 0.4534, 0.25], ["Te", "8f", 0, 0.2782, 0.625]], "relaxed_in": "r²SCAN+rVV10", "starting_structure": "a calculated one from the Alexandria database"}, "values": {"mean_charges_e": {"In": 0.69, "Sb": 0.59, "Te": -0.47}, "charges_of_unlike_sites_e": {"Te1": -0.49, "Te2": -0.51, "Te3": -0.44}, "mean_basin_volumes_Å3": {"In": 24.5, "Sb": 25.2, "Te": 37.2}}, "ground_state": {"method": "r²SCAN+rVV10", "program": "our DFT code", "energy_above_hull_meV_per_atom": 103, "magnetic_order": "none"}, "notes_on_the_results": {"notes": ["The remaining notes are on the crystal's structure and ground state.", "Another structure of this formula, one from Alexandria in space group R-3m, lies 67 meV per atom below the crystal."]}, "run_times": {"this_property": ["Our DFT code, r²SCAN+rVV10 single point with Bader charges (14 atoms, 192 k-points): 34 s on 16 vCPUs (AMD EPYC)."]}}